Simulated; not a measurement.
{"formula": "Sc3PdGa2AlGe2", "space_group": "Amm2", "property": "optical response and colour of a metal", "method": {"name": "r²SCAN", "program": "dft", "known_error": "In our tests on 21 metals, its reflectance near 633 nm missed the measured one by 4 percentage points in the median, but by 19 to 28 in copper, TiN and AuAl₂, and in an earlier test by 38 in VN."}, "notes": ["The spectrum is that of independent particles, without local fields or spin–orbit coupling. The free electrons' damping isn't calculated, but taken as 0.1 eV. The transitions between bands are smeared by 0.1 eV, and their lifetimes, which would smooth peaks and dips, are left out.", "A reflectance is a flat surface's at normal incidence, and the colour is that of its mirror reflection in daylight. They and ε are means over polarisations. The film is free-standing and has that mean ε, and the sunlight is AM1.5G. The sphere is far smaller than the wavelength, and a value for a range is a mean over photon energy.", "The lowest plasmon is taken as the first energy at which ε₁ rises through zero with an ε₂ under 2, or under 5 if that zero is sharp. The strongest peak of energy loss can lie far higher. Over 8 eV ε₁ often grazes zero, so the plasmon can be many eV wide, and another zero could have counted. Its energy hasn't been tested against measurement."], "values": {"unscreened_plasma_energy_of_free_electrons_eV": 3.07, "least_unscreened_plasma_energy_over_polarisations_eV": 2.61, "polarisation_of_plasmon_and_onset": "along b", "lowest_plasmon_eV": 15.43, "interband_onset_eV": null, "reflectance_percent": {"450 nm": 52, "550 nm": 51, "633 nm": 52, "650 nm": 52}, "permittivity_at_633_nm": {"ε1": 8.1, "ε2": 23}, "interband_ε2": {"0.5 eV": 44, "0.75 eV": 18, "1 eV": 26, "1.25 eV": 25, "1.5 eV": 22, "2 eV": 23, "3 eV": 17, "5 eV": 9.8}, "colour_CIELAB": {"L*": 77, "a*": 1, "b*": -1, "C*": 1}, "sunlight_absorbed_by_an_opaque_piece_percent": 47, "daylight_through_a_10_nm_film_percent": 20, "width_of_hyperbolic_range_eV": 0.0, "absorption_of_a_small_sphere_in_water_um2_per_um3": {"400 to 700 nm": 11, "700 to 1350 nm": 4.4}, "mean_interband_ε2_from_800_to_2500_nm": 24}, "structure": {"cell": {"a": 4.062, "b": 11.708, "c": 6.589}, "sites": [["Sc", "2a", 0, 0, 0], ["Sc", "4d", 0, 0.2097, 0.3768], ["Pd", "2a", 0, 0, 0.5796], ["Ga", "4e", 0.5, 0.1242, 0.6975], ["Al", "2b", 0.5, 0, 0.3467], ["Ge", "4e", 0.5, 0.1629, 0.0838]], "relaxed_in": "r²SCAN", "starting_structure": "a calculated one from the Open Quantum Materials Database"}, "ground_state": {"method": "r²SCAN", "program": "dft", "energy_above_hull_meV_per_atom": 15, "magnetic_order": "none"}, "notes_on_the_results": {"notes": ["The free electrons' plasma energy is 3.07 eV (2.6 along a, 3.6 along b and 2.9 along c). The plasmon is given for light polarised along b, where the crystal conducts best. That polarisation's ε₁ first rises through zero at 0.82 eV, but with an ε₂ of 21 that is too damped to count as a plasmon. The lowest zero that is sharp, or has little loss, is the plasmon at 15.43 eV.", "Up to 8 eV, the mean ε₂ of the transitions between bands has a local peak of 27 at 1.1 eV. For light polarised along b, the ε₂ of the transitions between bands is already over 1 at 0.3 eV, the lowest energy that is looked at, so no onset is given. A clear window, in which it stays under 1 just above the plasmon, is looked for only where the plasmon lies under 5 eV.", "At 633 nm, depending on the polarisation, it reflects 54% along a, 51% along b and 50% along c, a contrast of 4 points.", "The absorption of a small sphere of it in water has no strong, clear peak between 0.5 and 5 eV, but rises to 55 μm² per μm³ by 5 eV. The sphere's plasmon needs ε₁ near −3.5 and a small ε₂.", "From 3.50 eV to 4.11 eV, ε₁ is negative for one polarisation and positive for another, and that is the widest of several such stretches. But to count as hyperbolic it has to be larger in size than ε₂ in both, and no such range is 0.05 eV wide. Within that stretch it comes nearest at 3.70 eV, where ε is 2.5 + 16i along a, −2.9 + 19i along b and −1.8 + 19i along c."]}, "run_times": {"this_property": ["r²SCAN single point with independent-particle optics (9 atoms, 420 k-points, 210-point k-mesh for the optics, 123 bands, k·p interpolation between the k-points): 1.7 min on 4 vCPUs (AMD EPYC)."]}}